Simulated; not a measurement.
{"formula": "LaRuSn2", "space_group": "P2_1/m", "property": "Mössbauer parameters", "of": {"nucleus": "119Sn"}, "method": {"name": "r²SCAN", "program": "dft", "known_error": "In our tests its isomer shifts missed 27 measured ones by 0.12 mm/s on average, and its splittings were typically a quarter off, and too large for tin(II)."}, "notes": ["The parameters are for atoms at rest. Velocities are for the γ ray of 23.87 keV. The splitting has the sign of eQVzz, for the excited level's tabulated quadrupole moment Q of −132 mb (Stone, IAEA, INDC(NDS)-0833, 2021). A site's number counts its element's sites in the structure's order.", "The isomer shift is against CaSnO₃ or SnO₂, from the density at the nucleus by a straight line that is fitted to the measured shifts of 27 sites. How well it ranks similar crystals hasn't been tested.", "Spin–orbit coupling is left out, which can move the gradients at and beside Sn. In our tests it moved some heavy elements' by next to nothing, and Bi's in Bi₂Se₃ by over half.", "Where the asymmetry is near 1, the signs and Vzz's axis say little."], "structure": {"cell": {"a": 4.877, "b": 4.731, "c": 9.063, "beta": 105.43}, "sites": [["La", "2e", 0.0669, 0.25, 0.216], ["Ru", "2e", 0.2232, 0.25, 0.6103], ["Sn", "2e", 0.4898, 0.25, 0.8987], ["Sn", "2e", 0.6826, 0.25, 0.4975]], "relaxed_in": "r²SCAN", "starting_structure": "a guess, made by putting other elements into another crystal's structure, and relaxing or resizing it with learned potentials"}, "values": {"sites": {"Sn1": {"isomer_shift_mm_per_s": 1.97, "quadrupole_splitting_mm_per_s": 1.67, "Vzz_1e21_V_per_m2": -20.0, "asymmetry": 0.21, "Vzz_axis": "at 27° to its shortest bond (to Ru)"}, "Sn2": {"isomer_shift_mm_per_s": 1.66, "quadrupole_splitting_mm_per_s": 0.8, "Vzz_1e21_V_per_m2": -8.67, "asymmetry": 0.85, "Vzz_axis": "at 30° to its shortest bond (to Ru)"}}, "mean_isomer_shift_mm_per_s": 1.81}, "ground_state": {"method": "r²SCAN", "program": "dft", "energy_above_hull_meV_per_atom": 23, "magnetic_order": "none"}, "notes_on_the_results": {"notes": ["By Löwdin's projections, Sn1's valence shell holds 1.40 s and 2.83 p electrons, of which the p orbital along the axis of Vzz holds 1.07 electrons, and the two across it 0.88 each on average; Sn2's valence shell holds 1.28 s and 2.69 p electrons, of which the p orbital along the axis of Vzz holds 0.92 electrons, and the two across it 0.88 each on average. These counts move charge from anions to cations, so they compare only between sites with like neighbours, and to about 0.03 electron. In our tests an imbalance of under 0.2 electron followed the gradient poorly. In a few test crystals an s electron was worth about +3.6 mm/s of shift, and a p electron −0.4."]}, "run_times": {"this_property": ["r²SCAN single point with electric field gradients, 2 runs (8 atoms): 35 s (936 k-points) and 38 s (1,944 k-points) on 16 vCPUs (Intel Xeon).", "r²SCAN single point (8 atoms, 480 k-points): 36 s on 16 vCPUs (Intel Xeon).", "Together these used 29 vCPU-minutes."]}}